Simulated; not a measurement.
{"formula": "VCoAl", "space_group": "Cmcm", "property": "altermagnetism and spin splitting", "method": {"name": "r²SCAN", "program": "dft", "known_error": "Its classing of a given order agreed with a second analysis for all 137 antiferromagnets in our tests, so it is as sure as the calculated order and structure."}, "notes": ["In the calculated order, spins are opposed in all of the Co–Co pairs at 2.88 Å and in none at 2.91 Å. The real crystal's pattern can be another.", "The remaining notes are on the crystal's structure and ground state.", "r²SCAN puts the magnetic metals Cr, Fe and Co too low in energy beside many of their compounds, so one that has been made can seem unstable, most of all where that element is among its competing phases.", "r²SCAN can give a metal moments that are too large, or that the real one lacks, and can choose the wrong order."], "structure": {"cell": {"a": 2.911, "b": 12.526, "c": 3.974}, "sites": [["V", "4c", 0, 0.2428, 0.25], ["Co", "4c", 0, 0.583, 0.25], ["Al", "4c", 0, 0.9207, 0.25]], "relaxed_in": "r²SCAN", "starting_structure": "a calculated one from the Alexandria database"}, "values": {"is_altermagnet": false, "largest_spin_moment_within_a_sphere_μB": 0.62}, "ground_state": {"method": "r²SCAN", "program": "dft", "energy_above_hull_meV_per_atom": 48, "magnetic_order": "antiferromagnetic"}, "notes_on_the_results": {"notes": ["It isn't an altermagnet, since an inversion takes one spin's atoms to the other's, which makes the two spins' bands the same at every k-point. None of the orders that were searched is one."]}}